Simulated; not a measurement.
{"material": "amorphous SiO₂/largely crystalline HfO₂ with an oxide layer of Sm, at 3.6×10¹⁴ cations/cm²", "family": "thinner and thicker dipole layers between amorphous silica and largely crystalline hafnia", "design": {"dopant": "Sm", "codopant": null, "share": 50, "cations": 4}, "added_cations_1e14_per_cm2": {"Sm": 3.63}, "method": "Learned potentials made this structure. NEP89 quenched the two films, and PET-MAD relaxed them, and then, with every mass set to 25 u, melted the middle of the stack at 5000 K, held it at 3200 K for 4.5 ps, cooled it to 1400 K in 9 ps and then to 100 K, and relaxed it. r²SCAN in our DFT code at 500 eV (PAW, Γ point, dipole correction) then relaxed it for up to 12 steps, towards 0.12 eV/Å. Atoms tagged 0 stayed where the potentials put them, and those tagged 2 moved as one body. The undoped stacks' and crystalline oxides' values were calculated beforehand in our DFT code, with the same PAW files. A threshold shift is the vacuum step of a blank, which is the same stack with a layer of HfO₂, less this stack's. The learned potential is poor for open 4f shells, so it melted Y in place of Sm, and only the DFT relaxation tells the two apart. There Sm is trivalent, with its 4f electrons held in the core, so their levels are left out of the gap. The blank's layer has as many cations as this one. What HSE06 adds to the blank is taken from a blank with eight. No cell was tested for whether bonds still join the silica to the hafnia.", "check_against_measurements": "At this dose the method failed its check. With La, Al and Y, mean shifts from the blank were 0.165 V off, where predicting no shift gives 0.166, though the three came out in the measured order. From the stack with no layer, which wasn't the check's zero, they were 0.05 V off. The measured values were interpolated or scaled from other doses, and the other elements and quantities are unchecked at this one. No measured shift was compared for Sm.", "limits": "There is no silicon channel, gate metal or fixed charge, and the layer was put at the interface by hand. The potentials have no explicit long-range electrostatics. PET-MAD's energies favour large dipoles more than r²SCAN's do, so it probably exaggerates differences between layers. The slab's free faces can set its gap. The melt's height is fixed by an assumed volume for each oxide, which the added thickness mostly repeats.", "note": "This is one small glass. Its step scatters from glass to glass by 0.6 to 1.2 V, depending on the layer, so only the mean of many is a prediction. A state's shares are as our DFT code divides it among the atoms, and another division would give other shares.", "caution": "Some of these results are doubtful; see the notes after them.", "zero_of_the_shifts": "The blank only adds HfO₂ to HfO₂, which should shift nothing, yet its vacuum step lies 0.21 ± 0.05 V from that of the stack with no layer, for an unknown cause. So the zero of these shifts is unsure by about that much, and those from the blank were mostly more negative than the measured ones.", "threshold_shift_of_all_cells_V": {"mean": -0.344, "standard_error": 0.074, "cells": 128, "mean_from_the_stack_with_no_layer": -0.13}, "r2SCAN": {"vacuum_step_hafnia_less_silica_eV": -1.197, "slab_gap_eV": 3.996, "highest_filled_state_shares": {"O": 0.94, "Si": 0.03, "Hf": 0.0, "Sm": 0.03}, "lowest_empty_state_shares": {"O": 0.45, "Si": 0.01, "Hf": 0.49, "Sm": 0.06}, "threshold_shift_V": 0.274, "largest_force_left_eV_per_angstrom": 0.064, "dopants": {"Sm": {"effective_coordination_number": 4.46, "oxygen_bond_angstrom": 2.267, "share_of_its_oxygens_on_Si": 0.75, "share_of_its_oxygens_on_Hf": 0.44}}, "Si_O_Si_bridges": 39, "oxygens_on_one_Si": 18, "O_O_bonds": 0}, "structure_from_the_learned_potentials": {"cell_angstrom": [10.5, 10.5, 28.0], "elements": "O O Si Si Si O O O Si O O Si O O Si O Si O Si Si O O O O O Si O Si O O O O Si O Si Si O O Si O O O O Si O O O O O O Si O O Si O O O O O O Si O Si O Si Si O O O Si Si O O O O O O O Hf O O Hf O Hf O Hf Hf O Hf O Hf Hf O O Hf O O O Hf O O O O O O Hf O O Hf O O Hf O O Hf O Hf O Hf O Hf Hf Hf O Hf O Hf O O O Hf O O O O O O O O O Hf O O Hf Sm Sm O Sm O O Sm O O O", "tags": "1110001110011001101110100001111000000010001001111010111100111110101110002211112111212211122112112221222112211121111121111221221112121211221111121111111111", "positions_angstrom": [[4.482, 8.832, 10.312], [10.344, 1.278, 9.174], [1.458, 6.289, 11.087], [5.177, 0.056, 6.799], [10.236, 8.836, 7.184], [8.065, 0.122, 8.498], [0.36, 7.148, 11.83], [1.382, 2.176, 12.478], [4.872, 2.481, 11.249], [1.141, 4.42, 7.578], [4.697, 5.555, 5.618], [8.522, 4.646, 13.51], [8.707, 4.728, 11.914], [2.021, 5.082, 5.213], [1.091, 3.98, 6.012], [2.912, 6.972, 11.324], [3.747, 10.492, 14.503], [6.965, 6.523, 6.761], [9.421, 10.472, 9.364], [4.858, 4.82, 9.407], [1.187, 6.256, 9.475], [5.476, 10.496, 8.362], [8.06, 6.722, 9.179], [4.266, 1.364, 6.399], [8.49, 2.088, 6.769], [3.159, 6.142, 5.744], [2.283, 10.496, 5.428], [5.151, 10.274, 9.927], [7.286, 6.33, 17.54], [1.773, 2.784, 9.971], [5.221, 6.236, 10.186], [9.384, 10.019, 6.388], [2.674, 8.983, 5.942], [4.204, 9.258, 6.519], [2.622, 1.268, 6.412], [8.585, 3.684, 6.425], [8.774, 4.814, 7.605], [2.877, 6.382, 7.331], [1.449, 1.308, 9.418], [6.706, 0.15, 6.192], [2.934, 7.616, 5.06], [1.292, 8.655, 6.773], [0.717, 10.319, 13.236], [8.154, 0.487, 6.92], [1.854, 2.555, 5.833], [9.14, 10.196, 10.926], [3.263, 4.742, 9.255], [7.421, 3.495, 16.834], [3.591, 3.262, 11.839], [9.471, 7.399, 6.992], [5.783, 3.589, 16.752], [7.084, 4.106, 5.834], [6.525, 10.284, 10.761], [2.018, 3.307, 11.497], [4.409, 1.147, 10.41], [5.282, 7.305, 12.505], [10.009, 3.853, 5.579], [5.543, 4.683, 7.982], [3.254, 0.197, 12.943], [7.911, 8.257, 11.99], [7.718, 9.823, 11.667], [5.859, 2.108, 12.43], [1.792, 0.604, 12.313], [2.164, 1.002, 7.971], [4.441, 7.406, 11.147], [2.068, 5.464, 8.394], [8.02, 3.171, 14.017], [1.746, 0.277, 10.69], [5.526, 3.612, 10.257], [8.352, 6.4, 7.624], [6.032, 5.204, 6.508], [10.206, 9.215, 8.765], [9.354, 3.296, 21.296], [1.848, 10.157, 20.677], [1.923, 1.653, 19.091], [5.124, 4.726, 15.772], [9.838, 5.133, 14.381], [3.03, 8.186, 19.188], [3.29, 8.557, 21.125], [2.483, 3.29, 17.218], [7.709, 4.317, 19.419], [6.428, 10.067, 16.598], [9.932, 8.641, 22.94], [5.867, 3.687, 20.095], [1.879, 1.562, 22.602], [3.06, 1.52, 20.939], [6.936, 1.529, 13.966], [4.991, 5.691, 20.128], [8.663, 4.956, 17.747], [4.108, 3.339, 21.091], [8.665, 1.378, 21.091], [3.427, 1.431, 17.424], [10.124, 0.4, 17.051], [6.789, 4.713, 21.836], [5.91, 0.006, 19.971], [0.02, 8.556, 18.747], [9.745, 6.991, 21.054], [7.191, 7.704, 22.867], [5.916, 6.577, 21.915], [2.817, 1.023, 15.392], [9.859, 10.132, 20.8], [1.483, 3.513, 20.802], [1.96, 8.608, 22.755], [6.744, 1.979, 20.656], [5.352, 0.2, 14.626], [0.605, 6.883, 22.515], [1.702, 6.772, 20.817], [1.956, 7.017, 17.061], [5.993, 7.081, 18.79], [2.336, 5.136, 18.915], [1.871, 4.988, 22.825], [8.659, 1.732, 17.385], [9.996, 3.342, 17.359], [9.69, 1.608, 19.297], [0.61, 6.249, 15.369], [7.926, 0.074, 13.077], [8.698, 5.2, 21.056], [6.632, 8.435, 15.631], [1.023, 3.47, 18.717], [2.394, 5.372, 15.238], [0.489, 10.455, 18.946], [3.002, 5.133, 21.116], [0.49, 3.345, 22.496], [4.587, 6.91, 17.228], [8.361, 8.5, 21.462], [9.874, 1.38, 22.784], [3.331, 8.544, 17.235], [10.147, 5.116, 19.362], [2.026, 10.148, 17.515], [7.358, 10.294, 21.46], [3.345, 5.185, 16.933], [9.895, 5.171, 22.836], [0.206, 8.138, 14.868], [5.375, 8.348, 20.678], [7.432, 6.901, 20.382], [5.134, 4.052, 18.183], [3.92, 6.724, 22.177], [4.286, 10.481, 21.363], [7.772, 0.868, 15.753], [6.386, 9.005, 18.498], [0.859, 6.82, 18.832], [4.495, 1.39, 19.243], [5.176, 2.133, 16.451], [0.666, 10.23, 22.39], [0.959, 10.144, 15.506], [7.453, 6.266, 11.166], [7.372, 5.789, 13.776], [5.776, 6.762, 14.676], [1.451, 4.782, 11.701], [7.214, 0.761, 18.348], [9.932, 8.597, 12.887], [3.189, 9.038, 15.122], [4.531, 10.173, 17.201], [10.175, 6.151, 17.12]]}, "structure_after_r2SCAN": {"cell_angstrom": [10.5, 10.5, 28.0], "elements": "O O Si Si Si O O O Si O O Si O O Si O Si O Si Si O O O O O Si O Si O O O O Si O Si Si O O Si O O O O Si O O O O O O Si O O Si O O O O O O Si O Si O Si Si O O O Si Si O O O O O O O Hf O O Hf O Hf O Hf Hf O Hf O Hf Hf O O Hf O O O Hf O O O O O O Hf O O Hf O O Hf O O Hf O Hf O Hf O Hf Hf Hf O Hf O Hf O O O Hf O O O O O O O O O Hf O O Hf Sm Sm O Sm O O Sm O O O", "tags": "1110001110011001101110100001111000000010001001111010111100111110101110002211112111212211122112112221222112211121111121111221221112121211221111121111111111", "positions_angstrom": [[4.376, 9.093, 10.365], [10.348, 1.292, 9.167], [1.406, 6.383, 11.019], [5.177, 0.056, 6.799], [10.236, 8.836, 7.184], [8.065, 0.122, 8.498], [0.259, 7.202, 11.722], [1.378, 2.293, 12.439], [4.924, 2.724, 11.253], [1.141, 4.42, 7.578], [4.697, 5.555, 5.618], [8.516, 4.804, 13.575], [8.732, 4.839, 11.989], [2.021, 5.082, 5.213], [1.091, 3.98, 6.012], [2.825, 7.144, 11.238], [3.754, 10.724, 14.508], [6.965, 6.523, 6.761], [9.428, 10.483, 9.351], [4.846, 5.013, 9.375], [1.154, 6.289, 9.412], [5.476, 10.496, 8.362], [8.045, 6.746, 9.16], [4.266, 1.364, 6.399], [8.49, 2.088, 6.769], [3.159, 6.142, 5.744], [2.283, 10.496, 5.428], [5.139, 10.469, 9.933], [7.215, 6.586, 17.579], [1.753, 2.86, 9.938], [5.097, 6.521, 9.974], [9.384, 10.019, 6.388], [2.674, 8.983, 5.942], [4.204, 9.258, 6.519], [2.622, 1.268, 6.412], [8.585, 3.684, 6.425], [8.774, 4.814, 7.605], [2.877, 6.382, 7.331], [1.451, 1.374, 9.399], [6.706, 0.15, 6.192], [2.934, 7.616, 5.06], [1.292, 8.655, 6.773], [0.731, 10.434, 13.154], [8.154, 0.487, 6.92], [1.854, 2.555, 5.833], [9.116, 10.227, 10.91], [3.263, 4.771, 9.267], [7.36, 3.756, 16.866], [3.581, 3.394, 11.823], [9.471, 7.399, 6.992], [5.725, 3.817, 16.799], [7.084, 4.106, 5.834], [6.498, 10.461, 10.79], [2.014, 3.415, 11.451], [4.514, 1.436, 10.314], [5.204, 7.396, 12.389], [10.009, 3.853, 5.579], [5.543, 4.683, 7.982], [3.28, 0.387, 12.937], [7.775, 8.395, 12.034], [7.682, 9.956, 11.676], [5.903, 2.337, 12.439], [1.818, 0.73, 12.273], [2.164, 1.002, 7.971], [4.35, 7.598, 11.051], [2.068, 5.464, 8.394], [8.098, 3.314, 14.105], [1.819, 0.372, 10.665], [5.586, 3.986, 10.408], [8.352, 6.4, 7.624], [6.032, 5.204, 6.508], [10.206, 9.215, 8.765], [9.301, 3.577, 21.322], [1.795, 10.438, 20.703], [1.864, 1.918, 19.126], [5.051, 4.94, 15.825], [9.78, 5.401, 14.454], [3.02, 8.462, 19.213], [3.237, 8.838, 21.152], [2.421, 3.533, 17.263], [7.66, 4.584, 19.448], [6.399, 10.306, 16.638], [9.879, 8.921, 22.967], [5.827, 3.967, 20.146], [1.825, 1.843, 22.628], [3.006, 1.801, 20.965], [6.977, 1.703, 13.96], [4.94, 5.974, 20.155], [8.596, 5.224, 17.773], [4.054, 3.62, 21.118], [8.612, 1.658, 21.117], [3.385, 1.673, 17.454], [10.06, 0.666, 17.125], [6.736, 4.994, 21.862], [5.857, 0.28, 20.004], [0.005, 8.826, 18.788], [9.692, 7.271, 21.081], [7.138, 7.984, 22.893], [5.863, 6.858, 21.942], [2.83, 1.263, 15.388], [9.806, 10.412, 20.827], [1.43, 3.793, 20.828], [1.906, 8.889, 22.782], [6.68, 2.251, 20.694], [5.355, 0.454, 14.643], [0.552, 7.164, 22.542], [1.649, 7.053, 20.843], [1.908, 7.261, 17.098], [5.932, 7.365, 18.819], [2.276, 5.401, 18.945], [1.818, 5.268, 22.851], [8.601, 2.007, 17.418], [9.943, 3.617, 17.376], [9.656, 1.922, 19.333], [0.59, 6.469, 15.449], [7.948, 0.255, 13.056], [8.645, 5.481, 21.083], [6.627, 8.69, 15.664], [0.953, 3.722, 18.752], [2.376, 5.608, 15.286], [0.437, 10.735, 18.984], [2.949, 5.414, 21.143], [0.437, 3.626, 22.522], [4.538, 7.176, 17.254], [8.308, 8.781, 21.488], [9.821, 1.661, 22.81], [3.263, 8.8, 17.248], [10.083, 5.384, 19.4], [1.99, 10.424, 17.544], [7.305, 10.574, 21.486], [3.306, 5.424, 16.988], [9.842, 5.452, 22.863], [0.245, 8.334, 14.923], [5.322, 8.629, 20.705], [7.376, 7.185, 20.41], [5.077, 4.288, 18.23], [3.867, 7.004, 22.203], [4.233, 10.762, 21.39], [7.755, 1.094, 15.786], [6.369, 9.278, 18.536], [0.799, 7.074, 18.866], [4.426, 1.642, 19.27], [5.139, 2.351, 16.516], [0.613, 10.511, 22.416], [0.879, 10.444, 15.484], [7.344, 6.309, 11.181], [7.289, 5.879, 13.806], [5.669, 6.998, 14.667], [1.454, 4.891, 11.658], [7.174, 1.041, 18.391], [9.887, 8.669, 12.89], [3.221, 9.27, 15.128], [4.495, 10.4, 17.237], [10.112, 6.427, 17.173]]}, "notes_on_the_results": {"known_limit": "Where our DFT code holds a lanthanide's 4f shell in the core, it uses pslibrary's PAW files with an added f projector. That projector was set by agreement with VASP, so a repeat in VASP isn't wholly independent. "}, "run_times": ["melt and quench of 2 cells with the learned potential PET-MAD, 64 runs (154 atoms): 2,962 to 6,970 s each on 4 vCPUs (AMD EPYC).", "r²SCAN relaxation in our DFT code, 128 runs (154 atoms): 125 to 928 s each on 16 vCPUs (AMD EPYC, Intel Xeon).", "HSE06 single point in our DFT code, 4 runs (154 atoms): 391 to 704 s each on 16 vCPUs (AMD EPYC, Intel Xeon)."]}